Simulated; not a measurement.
{"formula": "Na5Er4Si4O16F", "space_group": "I-4", "property": "elastic stiffness", "method": {"name": "r²SCAN, from the stresses under strains of about 1% with the atoms relaxed, at 0 K", "program": "our DFT code", "known_error": "In our tests of r²SCAN on semiconductors and insulators without moments, the bulk modulus was typically 6% from the measured one (167 crystals), and the shear modulus 4%, mostly too high (57)."}, "notes": ["The constants are the independent ones, in Voigt's notation, with x along a and y in the plane of a and b.", "The first three moduli are a polycrystal's, as Hill's means of Reuss's and Voigt's bounds, and they give the sound speeds and the Debye temperature. The hydrostatic bulk modulus is a single crystal's, in the limit of zero pressure. The minimum conductivity is Cahill's estimate of what vibrations alone would carry in the same solid fully disordered, at high temperature, and isn't the crystal's.", "An elastically stable crystal can still have unstable vibrations.", "With 4f held in the core, any softening from those electrons' order or their response to a strain is left out. In our tests on 19 such crystals of trivalent lanthanides, eight of them elements, the bulk modulus was typically 4% from the measured one.", "The remaining notes are on the crystal's structure and ground state.", "Er is calculated as trivalent, with its 4f electrons held in the core, so their moment and levels are left out. Its PAW file is pslibrary's, regenerated with an added f projector that was set by agreement with VASP.", "The gap in r²SCAN is usually too narrow, but the 4f levels that are left out, above all Pr's and Tb's, can really lie inside a wide gap, and make the real one narrower still."], "values": {"bulk_modulus_GPa": 123, "shear_modulus_GPa": 58.4, "young_modulus_GPa": 151, "poisson_ratio": 0.3, "elastically_stable": true, "elastic_constants_GPa": {"C11": 196, "C12": 89.2, "C13": 76.6, "C33": 234, "C44": 57.5, "C66": 53.3, "C16": -8.5}, "density_g_per_cm3": 5.53, "hydrostatic_bulk_modulus_GPa": 123, "bulk_modulus_bounds_GPa": [123, 123], "shear_modulus_bounds_GPa": [57.6, 59.2], "universal_anisotropy_index": 0.14, "bulk_over_shear_modulus": 2.11, "young_moduli_along_x_y_z_GPa": [144, 144, 193], "linear_compressibilities_along_x_y_z_per_TPa": [2.86, 2.86, 2.4], "longitudinal_sound_speed_km_per_s": 6.03, "transverse_sound_speed_km_per_s": 3.25, "mean_sound_speed_km_per_s": 3.63, "debye_temperature_K": 476, "minimum_lattice_thermal_conductivity_W_per_m_K": 1.4}, "structure": {"cell": {"a": 11.449, "c": 5.369}, "sites": [["Na", "2a", 0, 0, 0], ["Na", "8g", 0.0893, 0.3948, 0.4911], ["Er", "8g", 0.1151, 0.8185, 0.4755], ["Si", "8g", 0.1043, 0.2469, 0.9884], ["O", "8g", 0.0331, 0.2057, 0.7409], ["O", "8g", 0.0489, 0.1852, 0.2339], ["O", "8g", 0.1107, 0.3882, 0.016], ["O", "8g", 0.2038, 0.7623, 0.0709], ["F", "2b", 0, 0, 0.5]], "relaxed_in": "r²SCAN", "starting_structure": "a calculated one from the Materials Project"}, "ground_state": {"method": "r²SCAN", "program": "our DFT code", "energy_above_hull_meV_per_atom": 3, "magnetic_order_without_4f_moments": "none"}, "run_times": {"this_property": ["Our DFT code, r²SCAN relaxation in a fixed cell for the elastic constants, 5 runs (30 atoms, 81 k-points): from 27 s (4 steps) to 77 s (5 steps) on 16 vCPUs (AMD EPYC), summing to 4.5 min."]}}